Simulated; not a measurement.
{"series": "SiI2N(C(CH3)(NCH3))(CH3)* → SiIN(C(CH3)(NCH3))(CH3)* + I*, on the clean faces of conductors", "what_changes": "the face", "about": "These values are gathered from the members' own records, and the series may have further members that aren't given here. A pair of members is compared in the methods that have both. The methods disagree on it if two put it in opposite orders, each by more than any stated margin, and it's otherwise too close to tell if one is within that margin. Signs are counted likewise. A percentage is null where the mean size is within the margin. Agreement between methods doesn't show that they're right.", "quantities": [{"quantity": "the reaction's energy, in eV", "methods_and_checks": ["Plane-wave PAW DFT. rev-vdW-DF2 made the structures and vibrations, from starts that learned potentials proposed, and r²SCAN+rVV10, optB88-vdW and RPBE are single points on those structures. optB88-vdW is close kin to rev-vdW-DF2, so their agreement shows little, and RPBE has no dispersion, so it binds large fragments too weakly. A star marks what is adsorbed. Each fragment is alone in its cell on a clean face, where a film that grows is crowded and rough. Energies are electronic, with no zero-point energy unless they say so. Against 9 binding energies of H, O and small molecules on Ru, Rh and Ir, derived from measurements, the mean absolute error was 0.33 eV (29% of the mean size) in rev-vdW-DF2, 0.49 (43%) in r²SCAN+rVV10, 0.33 (29%) in optB88-vdW and 0.29 (25%) in RPBE. In rev-vdW-DF2, all of them were too strong. RPBE's error is mostly that of NH₃ and two alkanes, which it binds too weakly or not at all. In rev-vdW-DF2, 7 differences between them of over 0.2 eV (0.61 on average) were 25% off, and 100% had the right sign. So rev-vdW-DF2 missed our pass mark (0.2 eV and 25%, with differences under 50% off and 85% right in sign). Trends between faces are barely tested. No measured case had a halogen, a precursor or a large ligand, or was on Mo or a compound."], "members": [{"member": "CoSi(100)", "rev-vdW-DF2": -0.31, "r²SCAN+rVV10": -0.32, "optB88-vdW": -0.34, "RPBE": -0.67}, {"member": "CoSi₂(110)", "rev-vdW-DF2": -0.16, "r²SCAN+rVV10": -0.36, "optB88-vdW": -0.13, "RPBE": -0.04}, {"member": "CoSi₂(111)", "rev-vdW-DF2": -0.37, "r²SCAN+rVV10": -0.54, "optB88-vdW": -0.3, "RPBE": -0.55}, {"member": "CsCl-type RuSi(110)", "rev-vdW-DF2": -0.4, "r²SCAN+rVV10": -0.42, "optB88-vdW": -0.32, "RPBE": -0.55}, {"member": "IrSi(011)", "rev-vdW-DF2": -0.81, "r²SCAN+rVV10": -0.93, "optB88-vdW": -0.78, "RPBE": -1.04}, {"member": "MnP-type RhSi(011)", "rev-vdW-DF2": -0.64, "r²SCAN+rVV10": -0.7, "optB88-vdW": -0.63, "RPBE": -0.75}, {"member": "NiSi(010)", "rev-vdW-DF2": -0.54, "r²SCAN+rVV10": -0.64, "optB88-vdW": -0.54, "RPBE": -0.7}, {"member": "NiSi(111)", "rev-vdW-DF2": -0.38, "r²SCAN+rVV10": -0.5, "optB88-vdW": -0.3, "RPBE": -0.84}, {"member": "NiSi₂(111)", "rev-vdW-DF2": -0.39, "r²SCAN+rVV10": -0.54, "optB88-vdW": -0.4, "RPBE": -0.69}, {"member": "ScSi(010)", "rev-vdW-DF2": -1.87, "r²SCAN+rVV10": -2.07, "optB88-vdW": -1.81, "RPBE": -2.1}, {"member": "δ-Ni₂Si(100)", "rev-vdW-DF2": -1.05, "r²SCAN+rVV10": -1.14, "optB88-vdW": -0.97, "RPBE": -0.98}], "agreement": {"margin": 0.05, "all methods but RPBE": {"on_each_member's_sign": {"agree": 11, "disagree": 0}, "on_each_pair's_order": {"agree": 45, "disagree": 0, "too_close_to_tell": 10}}, "all methods": {"on_each_member's_sign": {"agree": 10, "disagree": 0, "too_close_to_tell": 1}, "on_each_pair's_order": {"agree": 38, "disagree": 6, "too_close_to_tell": 11}}, "r²SCAN+rVV10 against rev-vdW-DF2": {"on_each_member's_sign": {"agree": 11, "disagree": 0}, "on_each_pair's_order": {"agree": 48, "disagree": 0, "too_close_to_tell": 7}, "mean_difference": -0.113, "mean_absolute_difference_as_percent_of_the_mean_size": 17.9, "mean_absolute_difference_in_changes_between_members_as_percent_of_their_mean_size": 15.9}, "optB88-vdW against rev-vdW-DF2": {"on_each_member's_sign": {"agree": 11, "disagree": 0}, "on_each_pair's_order": {"agree": 46, "disagree": 0, "too_close_to_tell": 9}, "mean_difference": 0.0364, "mean_absolute_difference_as_percent_of_the_mean_size": 6.9, "mean_absolute_difference_in_changes_between_members_as_percent_of_their_mean_size": 9.6}, "RPBE against rev-vdW-DF2": {"on_each_member's_sign": {"agree": 10, "disagree": 0, "too_close_to_tell": 1}, "on_each_pair's_order": {"agree": 40, "disagree": 5, "too_close_to_tell": 10}, "mean_difference": -0.181, "mean_absolute_difference_as_percent_of_the_mean_size": 34.2, "mean_absolute_difference_in_changes_between_members_as_percent_of_their_mean_size": 40.1}}}, {"quantity": "the barrier, as the rise from the reactants to the highest of them, the top and the products, in eV", "methods_and_checks": ["Plane-wave PAW DFT. rev-vdW-DF2 made the structures and vibrations, from starts that learned potentials proposed, and r²SCAN+rVV10, optB88-vdW and RPBE are single points on those structures. optB88-vdW is close kin to rev-vdW-DF2, so their agreement shows little, and RPBE has no dispersion, so it binds large fragments too weakly. A star marks what is adsorbed. Each fragment is alone in its cell on a clean face, where a film that grows is crowded and rough. Energies are electronic, with no zero-point energy unless they say so. Against 15 barriers of small molecules on Ru, Rh, Ir and NiAl, derived from measurements (three are those of functionals that match molecular beams, one of them RPBE), the mean absolute error was 0.41 eV (46% of the mean size) in rev-vdW-DF2, 0.50 (55%) in r²SCAN+rVV10, 0.35 (39%) in optB88-vdW and 0.16 (18%) in RPBE. On average rev-vdW-DF2 put the 7 from the gas 0.56 eV (77%) too low, the 5 splittings on the surface 0.29 eV (31%) too low and the 3 recombinations 0.28 eV (22%) too high. In rev-vdW-DF2, 29 differences between them of over 0.2 eV (0.87 on average) were 58% off, and 86% had the right sign. So rev-vdW-DF2 missed our pass mark (0.2 eV and 25%, with differences under 50% off and 85% right in sign). RPBE met it. Trends between faces are barely tested. No measured case had a halogen, a precursor or a large ligand, or was on Mo or a silicide."], "members": [{"member": "CoSi(100)", "note": "On a rigid slab the saddle has no imaginary mode, so its lowest one is left out of the rates.", "rev-vdW-DF2": 0.04, "r²SCAN+rVV10": 0.21, "optB88-vdW": 0.0, "RPBE": 0.17}, {"member": "CoSi₂(110)", "rev-vdW-DF2": 0.24, "r²SCAN+rVV10": 0.15, "optB88-vdW": 0.28, "RPBE": 0.36}, {"member": "CoSi₂(111)", "rev-vdW-DF2": 0.21, "r²SCAN+rVV10": 0.15, "optB88-vdW": 0.27, "RPBE": 0.2}, {"member": "CsCl-type RuSi(110)", "note": "On a rigid slab the saddle has no imaginary mode, so its lowest one is left out of the rates.", "r²SCAN+rVV10": 0.3, "optB88-vdW": 0.35, "RPBE": 0.38}, {"member": "IrSi(011)", "note": "On the lowest proposed path DFT found no saddle, and its start relaxed straight to the products.", "optB88-vdW": 0.16, "RPBE": 0.22}, {"member": "MnP-type RhSi(011)", "note": "On a rigid slab the saddle has no imaginary mode, so its lowest one is left out of the rates.", "rev-vdW-DF2": 0.0, "r²SCAN+rVV10": 0.01, "optB88-vdW": 0.0, "RPBE": 0.0}, {"member": "NiSi(010)", "rev-vdW-DF2": 0.03, "r²SCAN+rVV10": 0.05, "optB88-vdW": 0.02, "RPBE": 0.03}, {"member": "NiSi(111)", "rev-vdW-DF2": 0.12, "r²SCAN+rVV10": 0.14, "optB88-vdW": 0.16, "RPBE": 0.14}, {"member": "NiSi₂(111)", "note": "In DFT a rough band between a minimum of the reactants and one of the products showed no saddle above both, so the top is the highest minimum on it.", "rev-vdW-DF2": 0.0, "r²SCAN+rVV10": 0.0, "optB88-vdW": 0.0, "RPBE": 0.0}, {"member": "ScSi(010)", "note": "The saddle's mode hardly changes the reacting Si–I distance, so it's mainly another motion, such as a turn, a slide or an approach to the slab.", "rev-vdW-DF2": 0.05, "r²SCAN+rVV10": 0.09, "optB88-vdW": 0.04, "RPBE": 0.06}, {"member": "δ-Ni₂Si(100)", "rev-vdW-DF2": 0.06, "r²SCAN+rVV10": 0.09, "optB88-vdW": 0.04, "RPBE": 0.11}]}]}